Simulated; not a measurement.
{"formula": "Pd3V2S8", "space_group": "P-3m1", "property": "dielectric response", "method": {"name": "r²SCAN perturbation theory for the field, and r²SCAN+rVV10 finite displacements for the vibrations, at 0 K", "program": "dft", "known_error": "In our tests against measurements, in r²SCAN, electronic permittivities over 5, in transition metals' compounds, were typically 16% too high (12 crystals), and static ones under 20 in those compounds were 13% off (10, mostly measured at room temperature)."}, "notes": ["In our tests on crystals that have gaps under 1.5 eV and no Pb or Bi, the electronic permittivity was up to 40% off.", "The indices and the reflectance, at normal incidence, hold well below the gap and above the vibrations, and the polarisability is by Clausius and Mossotti's relation. A single permittivity is a mean over directions, and the single index and the reflectance follow from the mean electronic permittivity. The principal indices are listed lowest first, and the birefringence is their spread.", "Tensors have x along a and y in the plane of a and b, and a Born tensor is that of the atom at its site's listed position, with a row for each direction of the field. An element's sites are numbered in the structure's order.", "The listed frequencies are harmonic, at Γ and transverse, with each degenerate set given once. Stability away from Γ wasn't calculated."], "caution": "Some of these results are doubtful; see the notes after them.", "values": {"static_permittivity": 9.3, "electronic_permittivity": 8.85, "ionic_permittivity": 0.45, "refractive_index": 2.97, "principal_refractive_indices": [2.812, 2.812, 3.276], "birefringence": 0.464, "reflectance_below_the_gap": 0.247, "electronic_polarisability_Å3_per_formula_unit": 49.7, "static_permittivity_tensor": [[8.26, 0, 0], [0, 8.26, 0], [0, 0, 11.4]], "electronic_permittivity_tensor": [[7.91, 0, 0], [0, 7.91, 0], [0, 0, 10.7]], "born_charges_e": [{"site": "Pd", "mean": -0.53, "tensor": [[-0.22, 0, 0], [0, -0.84, 1.16], [0, 0.83, -0.54]]}, {"site": "V", "mean": 1.85, "tensor": [[1.0, 0, 0], [0, 1.0, 0], [0, 0, 3.55]]}, {"site": "S1", "mean": -1.1, "tensor": [[-0.23, 0, 0], [0, -0.23, 0], [0, 0, -2.83]]}, {"site": "S2", "mean": 0.02, "tensor": [[0.03, -0.04, 0.27], [-0.04, -0.02, -0.16], [-0.29, 0.17, 0.03]]}], "infrared_active_frequencies_cm-1": [77, 114, 127, 136, 188, 191, 261, 281, 306, 414, 495, 575], "permittivity_that_each_adds": [0.01, 0.0, 0.01, 0.01, 0.2, 0.01, 0.01, 0.01, 0.0, 0.0, 0.01, 0.17], "other_optical_frequencies_cm-1": [80, 100, 148, 157, 235, 261, 277, 289, 313, 423, 493, 571], "highest_polar_longitudinal_frequency_cm-1": 589}, "structure": {"cell": {"a": 7.235, "c": 6.352}, "sites": [["Pd", "3e", 0.5, 0, 0], ["V", "2d", "1/3", "2/3", 0.3119], ["S", "2d", "1/3", "2/3", 0.6331], ["S", "6i", 0.1716, 0.8284, 0.1852]], "relaxed_in": "r²SCAN+rVV10", "starting_structure": "a calculated one from the Open Quantum Materials Database"}, "ground_state": {"method": "r²SCAN+rVV10", "program": "dft", "energy_above_hull_meV_per_atom": 53, "magnetic_order": "none"}, "notes_on_the_results": {"notes": ["The least direct gap is only 1.49 eV in r²SCAN+rVV10, whose gaps are usually too narrow, so the electronic permittivity and the figures that grow with it may be too large. In our tests r²SCAN's ε∞ was 7% above measurement in GaAs, but 29% in Cu₂O, whose band edge has d states.", "Of the 0.45 that the ions add to the mean permittivity, 0.20 comes from the vibration at 188 cm⁻¹ (kinetic energy 41% S, 36% V and 23% Pd) and 0.17 from that at 575 cm⁻¹ (53% S and 47% V). The polar vibrations' mean frequency, weighted by what each adds and taken over inverse squares, is 229 cm⁻¹. That leaves out those under 127 cm⁻¹, which together add only 0.01.", "The lowest optical vibration's kinetic energy is 67% Pd and 29% S, and the highest one's 53% S and 47% V.", "The structure's symmetry forbids piezoelectricity.", "The remaining notes are on the crystal's structure and ground state.", "At its size, the gap in r²SCAN+rVV10 is typically 20 to 40% too narrow, by our tests, and can be under half the real one."]}, "run_times": {"this_property": ["r²SCAN+rVV10 finite-difference Γ-point phonons with their ground state (13 atoms, 5×5×5 k-mesh): 79 s on 16 vCPUs (AMD EPYC).", "r²SCAN DFPT permittivity and Born charges with their ground state (13 atoms, 5×5×5 k-mesh, further k-points of its own for the field's response): 22 s on 16 vCPUs (AMD EPYC).", "Together these used 27 vCPU-minutes."]}}